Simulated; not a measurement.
{"material": "amorphous Hf₅₂Ba₄₈ oxide", "nominal_atomic_percent": {"Ba": 19.05, "Hf": 20.63, "O": 60.32}, "how_its_cells_were_made": "The learned potential PET-MAD-S 1.6 cooled 6 melts of about 100 atoms (starting temperature 4400 to 4500 K) at 98 to 99 K/ps, with its pressure corrected to DFT's, to 45% of their starting temperature, and then to 300 K in a few ps. VASP, in r²SCAN+rVV10 without spin, then relaxed each glass's atoms and volume at 0 K. Springs kept the hot anions from pairing. So fast a quench leaves more disorder than a real glass has, and the composition may really crystallise or unmix.", "cells": 6, "density": {"method": "The volume that VASP's r²SCAN+rVV10 gave after the learned potential's quench.", "known_error": "It was 4% from the measured density (root mean square) in 45 oxide glasses and dense films.", "g_per_cm3": 7.02}, "thermal_conductivity": {"method": "Calculated by the harmonic theory of Allen and Feldman, in r²SCAN+rVV10 without spin, by our plane-wave PAW DFT code. That relaxed each cell's atoms again at its volume, to 0.003 eV/Å, and found its force constants by perturbation theory, at 500 eV and Γ. They were interpolated to 4×4×4 wavevectors, with the long-ranged forces of the Born charges. A mode's diffusivity sums its couplings to the others by the heat flux, and we gave that sum's delta function a Gaussian's standard deviation of 0.82 to 0.86 meV, which is four spacings of the lower half of the modes. The modes have Bose–Einstein statistics, and the structure is frozen at every temperature. Anharmonicity, the long free paths of sound waves, any electrons' heat and a film's interfaces are left out.", "known_error": "It usually reads low, and it failed its check on films. For about 55 bulk oxide glasses at room temperature, it gave a median 0.8 of the measured value, and 0.65 to 1.1 for eight in ten. About a quarter of those were measured as diffusivities, which we multiplied by our own heat capacities. For 19 oxide and nitride films the median was 0.8 too, but that range was 0.5 to 1.6, and it predicted the changes between one laboratory's films no better than assuming none. In–Zn and In–Ga–Zn oxides read 0.45 to 0.75, and no oxide of Hf or Zr could be checked. Other temperatures are nearly unchecked, and the cold values can be much lower still, as Si₃N₄'s was at 100 K.", "numerical_tests": "In tests on three to fourteen oxide cells each, other k-points, a higher cutoff or HSE06 moved the value at 300 K by under 2%. Twice the atoms moved Al₂O₃'s by 2%, and SiO₂'s by −1 ± 8%. VASP's force constants, with our own sum, agreed within 3% in two cells.", "cautions": ["Some of these results are doubtful; see the notes after them."], "at_300_k_w_per_m_k": 0.534, "its_standard_error_over_the_cells": 0.01, "by_cell_at_300_k_w_per_m_k": {"1": 0.553, "2": 0.523, "3": 0.571, "4": 0.518, "5": 0.536, "6": 0.503}, "thermal_diffusivity_at_300_k_mm2_per_s": 0.272, "by_temperature_w_per_m_k": {"100 K": 0.318, "150 K": 0.403, "200 K": 0.463, "250 K": 0.505, "300 K": 0.534, "400 K": 0.569, "500 K": 0.588, "600 K": 0.6}, "notes_on_the_results": {"cautions": ["In cell 2, some interpolated modes away from Γ are imaginary, and are left out."]}}, "minimum_thermal_conductivity": {"method": "Cahill and Pohl's formula, for comparison, with the speeds of sound from Voigt's averages of VASP's r²SCAN+rVV10 elastic constants. For those a learned potential proposed how the ions follow a strain.", "known_error": "For about 75 oxides and nitrides, the value at 300 K was a median 1.0 times the measured one, and 0.7 to 1.6 for eight in ten. Such cells' Young's moduli average about a fifth under the measured ones, so the speeds are probably a tenth low.", "longitudinal_and_transverse_speeds_km_per_s": [3.66, 1.91], "at_300_k_w_per_m_k": 0.59, "at_high_temperature_w_per_m_k": 0.62}, "thermodynamics": {"method": "Our harmonic sums over the same r²SCAN+rVV10 modes of our DFT code, at constant volume.", "known_error": "They weren't checked against measurements. They leave out anharmonicity, expansion, the glass transition and the configurational entropy.", "heat_capacity_j_per_g_k": {"100 K": 0.146, "150 K": 0.197, "200 K": 0.235, "250 K": 0.261, "300 K": 0.28, "400 K": 0.303, "500 K": 0.316, "600 K": 0.324}, "vibrational_entropy_at_300_k_j_per_k_and_mole_of_atoms": 26.1, "zero_point_energy_mev_per_atom": 55.3}, "vibrations": {"method": "Our sums over the same harmonic r²SCAN+rVV10 modes and Allen–Feldman diffusivities of our DFT code, with the cells pooled. A participation ratio is 1 where all atoms share a mode's energy equally.", "known_error": "They weren't checked against measurements. In four cells of various glasses, VASP's wavenumbers agreed within about 5 cm⁻¹ (root mean square). So small a cell describes the lowest band poorly, and overstates a localised mode's participation ratio.", "columns": ["per cent of the modes", "their mean diffusivity in mm²/s", "per cent of the conductivity at 300 K", "their mean participation ratio at Γ", "per cent of the infrared intensity at Γ, by the Born charges of every cell"], "by_wavenumber_per_cm": {"0 to 50": [5.1, 0.521, 12.0, 0.21, 0.4], "50 to 100": [14.3, 0.372, 23.6, 0.26, 1.6], "100 to 150": [12.9, 0.289, 16.4, 0.29, 3.4], "150 to 200": [9.3, 0.18, 7.1, 0.31, 3.4], "200 to 250": [7.9, 0.153, 4.9, 0.28, 4.7], "250 to 300": [7.0, 0.208, 5.7, 0.27, 13.4], "300 to 350": [6.8, 0.276, 7.0, 0.28, 16.5], "350 to 400": [6.1, 0.28, 5.9, 0.26, 10.8], "400 to 450": [5.7, 0.255, 4.7, 0.23, 9.4], "450 to 500": [5.1, 0.221, 3.3, 0.19, 8.9], "500 to 550": [5.4, 0.228, 3.3, 0.19, 10.0], "550 to 600": [4.7, 0.247, 2.9, 0.19, 9.3], "600 to 650": [2.8, 0.283, 1.8, 0.17, 4.1], "650 to 700": [2.8, 0.147, 0.8, 0.16, 1.9], "700 to 750": [3.1, 0.076, 0.4, 0.11, 1.6], "750 to 800": [1.0, 0.04, 0.1, 0.07, 0.6], "800 to 850": [0.1, 0.016, 0.0, 0.02, 0.1]}}, "dielectric_response": {"method": "Perturbation theory in r²SCAN+rVV10 by our DFT code, on a shifted 2×2×2 mesh, with the ions' part from the harmonic modes at Γ. One soft mode can dominate that part in a cell, so these are medians over every cell.", "known_error": "These weren't themselves checked against measurements. In 356 oxide cells both constants were a median 2% above those of a method in VASP, whose static constant erred by about 25% against measured oxides. That one was 1.6 to 1.8 times too high for five of nine films with much La or Zr, and only 0.4 to 0.6 of the four highest measured constants, those of Nb₂O₅, SrTa₂O₆, LaLuO₃ and a bismuth borate.", "electronic_dielectric_constant": 3.64, "static_dielectric_constant": 15.6, "mean_born_charges_e": {"Ba": 2.74, "Hf": 4.34, "O": -2.35}}, "run_times": ["r²SCAN+rVV10 relaxation, perturbation theory with a field and Allen–Feldman sums in our DFT code, 6 runs (98 to 101 atoms): 878 to 1,100 s each on 16 vCPUs (AMD EPYC)."]}